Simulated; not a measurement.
{"formula": "Mg5RhAu4", "space_group": "P4/mmm", "property": "orbital make-up of the electronic states", "method": {"name": "r²SCAN, with Löwdin's projections of the states", "program": "our DFT code", "known_error": "In our tests on 61 crystals, our DFT code and VASP agreed within 0.05 eV on a centre and 1 point on a share nine times in ten, but another choice of orbitals often changes a share by 10 to 60% of itself, and typically moves a centre by 0.1 eV, or by 0.3 for an early metal's d and 0.7 for a metal's p."}, "notes": ["Our DFT code projects the states on free atoms' orbitals, made orthogonal by Löwdin's method, and our own script averages over energy, so counts and shares are approximate.", "A shell's centre is the mean energy of the middle 80% of its filled states, over all its element's atoms, and its marks are the means around their 10% and 90% points. Its count includes its share of the bonds, so a formally empty shell has one too.", "Energies are from the Fermi level, and states are counted down to −12 eV. A shell may have gaps between its marks, so its centre is a mean and needn't be a level. Weight in a distant band can pull a mark far out, and the centre too.", "Densities of states are of both spins, and are converged to about 5%, except beside narrow peaks and in dips. Those at the Fermi level are averaged over about 0.1 eV, so beside a steep edge they take in its tail.", "These states are calculated without spin–orbit coupling, which would split Au 5d."], "caution": "Some of these results are doubtful; see the notes after them.", "values": {"filled_shells": {"Rh 4d": {"electrons_per_atom": 8.9, "centre_eV": -2.04, "lower_mark_eV": -3.6, "upper_mark_eV": -1.1}, "Au 5d": {"electrons_per_atom": 9.8, "centre_eV": -5.1, "lower_mark_eV": -6.1, "upper_mark_eV": -3.9}}, "states_at_the_fermi_level_per_eV_per_atom": 0.28, "mean_states_per_eV_per_atom_in_ranges_from_the_fermi_level": {"−1.5 to 0 eV": 0.41, "−0.3 to 0 eV": 0.25, "0 to 0.3 eV": 0.29, "0 to 1.5 eV": 0.29}, "shares_at_the_fermi_level_percent": {"Rh 4d": 16, "Au 5d": 7, "the rest": 77}, "states_at_the_fermi_level_per_eV_per_atom_of_its_element": {"Rh 4d": 0.45, "Au 5d": 0.047}}, "structure": {"cell": {"a": 3.241, "c": 16.066}, "sites": [["Mg", "1a", 0, 0, 0], ["Mg", "2g", 0, 0, 0.2061], ["Mg", "2g", 0, 0, 0.4108], ["Rh", "1d", 0.5, 0.5, 0.5], ["Au", "2h", 0.5, 0.5, 0.1045], ["Au", "2h", 0.5, 0.5, 0.3091]], "relaxed_in": "r²SCAN", "starting_structure": "a calculated one from the Alexandria database"}, "ground_state": {"method": "r²SCAN", "program": "our DFT code", "energy_above_hull_meV_per_atom": 6, "magnetic_order": "none"}, "notes_on_the_results": {"notes": ["Within 1.5 eV of the Fermi level the density of states, per eV and atom and averaged over about 0.1 eV, is highest (0.81) at −1.35 eV. It stays above half of that from −2.83 to −0.93 eV, which reaches beyond those 1.5 eV. Within 1.5 eV of the Fermi level it is lowest (0.25) at −0.15 eV.", "The rest of the states lies in shells that aren't named, such as most elements' outer s, or in no orbital, as between the atoms. At the Fermi level it is so large that the named shells are a poor description. Most metals' empty p shells aren't projected on, so their neighbours' counts and shares take in part of that weight."]}, "run_times": {"this_property": ["Our DFT code, r²SCAN single point with density of states (10 atoms, 363 k-points, 1,600-point k-mesh for the density of states): 12 s on 16 vCPUs (AMD EPYC)."]}}